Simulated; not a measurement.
{"formula": "CaNiP2O7", "space_group": "P-1", "property": "orbital make-up of the electronic states", "method": {"name": "r²SCAN+U (U = 2.4 eV on Ni), with Löwdin's projections of the states", "program": "our DFT code", "known_error": "In our tests on eleven compounds of Cr to Ni, VASP's U, which acts on other orbitals than our DFT code's, gave the d states 1 to 9 points more of the valence edge, in one made the lowest empty state another band's, and moved the d states' centre up by up to 0.4 eV and the anion's p down by up to 0.6 in the five where those were compared, while another choice of orbitals often changes a share by 10 to 60% of itself."}, "notes": ["Our DFT code projects the states on free atoms' orbitals, made orthogonal by Löwdin's method, and our own script averages over energy, so counts and shares are approximate.", "A shell's centre is the mean energy of the middle 80% of its filled states, over all its element's atoms, and its marks are the means around their 10% and 90% points. Its count includes its share of the bonds, so a formally empty shell has one too.", "What a shell has below the lowest energy that is counted, as in the 2s bands of N, O and F, is left out, so its count can be short.", "Energies are from the valence-band top, and states are counted down to −12 eV. A shell may have gaps between its marks, so its centre is a mean and needn't be a level. Weight in a distant band can pull a mark far out, and the centre too.", "The U lowers the filled states of the shell that it acts on and raises the empty ones, so these figures depend on its size.", "The shares of the highest filled and the lowest empty state are means over any states that are degenerate with them. Those within 0.3 eV can differ, since a flatter band nearby can outweigh that state.", "The rest of the states lies in shells that aren't named, such as most elements' outer s, or in no orbital, as between the atoms. Most metals' empty p shells aren't projected on, so their neighbours' counts and shares take in part of that weight.", "The empty d shell of Ca is projected on for the shares, and not for the counts.", "The d shell of Ca is wide enough to take in part of the neighbours' states, so its weight in the filled states can be too high.", "The remaining notes are on the crystal's structure and ground state.", "In our tests on oxides of divalent Mn or Ni, the gap in r²SCAN with a U was mostly too narrow, by up to 1.8 eV.", "r²SCAN+U can choose the wrong magnetic order, or give one to a crystal that really has none."], "structure": {"cell": {"a": 6.399, "b": 6.511, "c": 6.576, "alpha": 66.28, "beta": 87.59, "gamma": 82.68}, "sites": [["Ca", "2i", 0.1356, 0.234, 0.3148], ["Ni", "2i", 0.3533, 0.4004, 0.7215], ["P", "2i", 0.1412, 0.7315, 0.2483], ["P", "2i", 0.3738, 0.8605, 0.8285], ["O", "2i", 0.0303, 0.3925, 0.7902], ["O", "2i", 0.0643, 0.8832, 0.3635], ["O", "2i", 0.2227, 0.8952, 0.0176], ["O", "2i", 0.2715, 0.7057, 0.7534], ["O", "2i", 0.3277, 0.5511, 0.3658], ["O", "2i", 0.3778, 0.1012, 0.6561], ["O", "2i", 0.4113, 0.2462, 0.0608]], "relaxed_in": "r²SCAN+U (U = 2.4 eV on Ni)", "starting_structure": "a measured one from the Crystallography Open Database"}, "values": {"filled_shells": {"Ni 3d": {"electrons_per_atom": 8.2, "centre_eV": -2.3, "lower_mark_eV": -4.9, "upper_mark_eV": -0.8}, "P 3p": {"electrons_per_atom": 1.1, "centre_eV": -5.43, "lower_mark_eV": -9.1, "upper_mark_eV": -2.5}, "O 2p": {"electrons_per_atom": 5.1, "centre_eV": -3.05, "lower_mark_eV": -6.7, "upper_mark_eV": -0.7}}, "shares_within_0.3_eV_of_the_valence_band_top_percent": {"O 2p": 86, "Ni 3d": 11, "Ca 3d": 1, "the rest": 1}, "shares_within_0.3_eV_of_the_conduction_band_bottom_percent": {"Ni 3d": 87, "O 2p": 8, "P 3p": 1, "the rest": 4}, "shares_of_the_highest_filled_state_percent": {"O 2p": 89, "Ni 3d": 9, "Ca 3d": 1, "the rest": 1}, "shares_of_the_lowest_empty_state_percent": {"Ni 3d": 88, "O 2p": 6, "P 3p": 1, "the rest": 4}}, "ground_state": {"method": "r²SCAN+U", "program": "our DFT code", "energy_above_hull_meV_per_atom": 5, "magnetic_order": "antiferromagnetic"}, "run_times": {"this_property": ["Our DFT code, r²SCAN+U single point with density of states, 2 runs (44 atoms, 36 k-points, 378-point k-mesh for the density of states, spin-polarised): 1.9 to 2.5 min each on 16 vCPUs (AMD EPYC).", "Of these, the runs added for the analysis of the shells used 31 vCPU-minutes.", "Of these, the runs added for the analysis of the band edges used 40 vCPU-minutes."]}}